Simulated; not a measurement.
{"formula": "Ca4Si2O7F2", "space_group": "P2_1/c", "property": "point defect", "of": {"defect": "F on O's site", "site": ["O", "4e", 0.3024, 0.5447, 0.8374]}, "method": {"name": "HSE06 supercell at one k-point, with the atoms held where r²SCAN left them after a search in PBEsol, and corrected for its size", "program": "VASP 6.6.1, with our DFT code for the band gap and the permittivities, and pydefect 0.10.1 for the correction"}, "notes": ["Only the nearest neighbours are listed, so longer bonds may be left out.", "The remaining notes are on the crystal's structure and ground state.", "The gap in r²SCAN is typically 20 to 30% too narrow, by our tests."], "caution": "Some of these results are doubtful; see the notes after them.", "values": {"host_band_gap_eV": 6.45, "stable_charges": [1, -1], "transition_levels": [{"charges": "+1/-1", "above_valence_band_eV": 5.14, "below_conduction_band_eV": 1.32}]}, "structure": {"cell": {"a": 7.524, "b": 10.527, "c": 10.88, "beta": 109.5}, "sites": [["Ca", "4e", 0.0296, 0.0847, 0.3159], ["Ca", "4e", 0.1639, 0.6326, 0.586], ["Ca", "4e", 0.3298, 0.1351, 0.9239], ["Ca", "4e", 0.4703, 0.5964, 0.2007], ["Si", "4e", 0.227, 0.194, 0.6326], ["Si", "4e", 0.3477, 0.6918, 0.8778], ["O", "4e", 0.0887, 0.2358, 0.4904], ["O", "4e", 0.2184, 0.0467, 0.67], ["O", "4e", 0.2291, 0.2187, 0.2559], ["O", "4e", 0.2209, 0.7195, 0.2599], ["O", "4e", 0.3024, 0.5447, 0.8374], ["O", "4e", 0.3612, 0.7324, 0.0242], ["O", "4e", 0.4363, 0.2292, 0.6209], ["F", "4e", 0.0748, -0.0005, 0.8968], ["F", "4e", 0.4274, 0.505, 0.6003]], "relaxed_in": "r²SCAN", "starting_structure": "a measured one from the Crystallography Open Database"}, "ground_state": {"method": "r²SCAN", "program": "our DFT code", "energy_above_hull_meV_per_atom": 0, "magnetic_order": "none"}, "notes_on_the_results": {"notes": ["Charges from +1 to −1 were calculated, in a supercell of 120 atoms whose images lie 11.0 Å apart. There, at one mean-value k-point, away from Γ, VASP relaxed 13 defect structures with PBEsol, and then, with r²SCAN, the best at each charge that the defect held. A relaxation stops, often at its first step in the second functional, once it is predicted to gain under 4 meV more in the first or 8 meV in the second, and that gain is counted. One that runs out of steps may have up to 50 meV left. The size correction (after Kumagai and Oba) uses a static permittivity of 7.8 to 9.0 by axis. Of three sites it is on the one that is lowest at a charge of +1, by 0.14 and 1.09 eV in PBEsol. Its other charges were started only there, and on another site its levels may differ. Of the seven sites that O has, only three were calculated.", "VASP then ran HSE06 on three of the defect's structures and on the perfect cell, with the atoms held. Those are the states that were stable in r²SCAN or might become so, and the hybrid hasn't tested any other charge. The valence-band top is the perfect cell's highest level, moved by r²SCAN's step from its k-point to the true top, and the gap of 6.5 eV is HSE06's by our DFT code.", "As the Fermi level rises through the gap, the defect's charge goes from +1 to −1. (+1/−1) lies 5.14 eV above the valence-band top and 1.32 eV below the conduction-band bottom. It takes more than one electron at once (negative U), and there the charge 0 lies 0.69 eV higher.", "Counting from the valence-band top, the study from r²SCAN's energies, in the same gap, has (+1/−1) at 5.02 eV.", "At a charge of +1, it has 1 Si at 1.68 Å and 2 Ca at 2.59 Å, where O had 1 Si at 1.61 Å and 2 Ca at 2.41 Å, and lies 0.4 Å off the site. At a charge of −1, it has 3 Ca at 2.25 Å, 2 F at 2.47 to 2.53 Å and 1 O at 2.66 Å, where O had 1 Si at 1.61 Å and 2 Ca at 2.41 Å (of which 1 Si is now 3.00 Å away), and lies 1.6 Å off the site, and 2 O atoms have moved 0.7 to 0.9 Å away from the defect's site.", "HSE06 often makes so wide a gap too narrow, by a few tenths of an eV or, in the widest, by over 2 eV, so levels may lie further from one edge or both than is given, and one just inside the true gap may be missed."], "on_the_method": {"known_error": "This sort of defect wasn't checked systematically, but donors' levels deeper than 0.1 eV were 0.3 eV from measured ones on average, and anion vacancies' 0.5 eV."}}, "run_times": {"this_property": ["Our DFT code, r²SCAN single point (60 atoms, 20 k-points): 13 s on 16 vCPUs (AMD EPYC).", "Our DFT code, HSE06 single point with band energies (60 atoms, 6 k-points, bands at 1 k-point): 3.2 min on 32 vCPUs (AMD EPYC).", "Our DFT code, r²SCAN single point with band energies (60 atoms, 24 k-points, bands at 4 k-points): 23 s on 16 vCPUs (AMD EPYC).", "Our DFT code, r²SCAN DFPT Γ-point phonons, permittivity and Born charges with their ground state (60 atoms, 20 k-points, further k-points of its own for the field's response): 6.3 min on 16 vCPUs (AMD EPYC).", "pydefect, finite-size charge corrections, 14 runs: 2 to 3 s each on 4 vCPUs, summing to 32 s.", "Its runs, timed or not, include those on the perfect crystal, and the semilocal search for the defect's structures."]}}